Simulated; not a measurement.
{"formula": "(NH4)2Cd3(SO4)3(OH)2·2H2O", "space_group": "Cmc2_1", "property": "electric field gradients and quadrupole couplings", "method": {"name": "r²SCAN+rVV10", "program": "dft", "known_error": "In our tests on 74 crystals, 83 quadrupole couplings of various elements lay typically 10% from the measured ones, and within 25% four times in five, though small ones can be far off."}, "notes": ["The gradients are for atoms at rest. Vzz is the tensor's principal value of largest size. A coupling is the size of eQVzz/h, for the isotope's tabulated quadrupole moment Q (Stone, IAEA, INDC(NDS)-0833, 2021). A site's number counts its element's sites in the structure's order.", "Our tests had no ²H, and no ¹⁴N in a molecule. Where water or a CH₃, NH₃ or NH₄ group turns, a measured coupling is an average, and can be far smaller.", "The remaining notes are on the crystal's structure and ground state.", "The gap in r²SCAN+rVV10 is typically 20 to 30% too narrow, by our tests."], "caution": "Some of these results are doubtful; see the notes after them.", "structure": {"cell": {"a": 18.708, "b": 7.858, "c": 9.939}, "sites": [["N", "8b", 0.1977, 0.0368, 0.0019], ["H", "4a", 0, 0.1804, 0.482], ["H", "4a", 0, 0.4725, 0.2309], ["H", "8b", 0.0942, 0.1707, 0.28], ["H", "8b", 0.1583, 0.0345, 0.4567], ["H", "8b", 0.1732, 0.2429, 0.2837], ["H", "8b", 0.1811, 0.1591, 1.0172], ["H", "8b", 0.2142, 0.0195, 0.5899], ["H", "8b", 0.2407, 0.0341, 0.9376], ["Cd", "4a", 0, 0.1889, 0.744], ["Cd", "8b", 0.089, 0.4535, 0.4508], ["S", "4a", 0, 0.1919, 0.0744], ["S", "8b", 0.1779, 0.2932, 0.7365], ["O", "4a", 0, 0.0684, 0.9619], ["O", "4a", 0, 0.0999, 0.2061], ["O", "4a", 0, 0.2866, 0.532], ["O", "4a", 0, 0.46, 0.8122], ["O", "8b", 0.065, 0.2988, 0.0704], ["O", "8b", 0.1222, 0.1594, 0.7446], ["O", "8b", 0.131, 0.2153, 0.3397], ["O", "8b", 0.1625, 0.4147, 0.6274], ["O", "8b", 0.1819, 0.3868, 0.8673], ["O", "8b", 0.2473, 0.2081, 0.7117]], "relaxed_in": "r²SCAN+rVV10", "starting_structure": "a calculated one from the Materials Project"}, "values": {"sites": {"N": {"Vzz_1e21_V_per_m2": 0.5, "asymmetry": 0.74, "Vzz_axis": "towards a neighbouring H", "isotope": "14N", "quadrupole_coupling_size_MHz": 0.245, "highest_NQR_line_MHz": 0.229}, "H1": {"Vzz_1e21_V_per_m2": 3.98, "asymmetry": 0.02, "isotope": "2H", "quadrupole_coupling_size_MHz": 0.275, "highest_NQR_line_MHz": 0.208}, "H2": {"Vzz_1e21_V_per_m2": 4.33, "asymmetry": 0.03, "isotope": "2H", "quadrupole_coupling_size_MHz": 0.299, "highest_NQR_line_MHz": 0.227}, "H3": {"Vzz_1e21_V_per_m2": 3.78, "asymmetry": 0.1, "isotope": "2H", "quadrupole_coupling_size_MHz": 0.261, "highest_NQR_line_MHz": 0.202}, "H4": {"Vzz_1e21_V_per_m2": 2.86, "asymmetry": 0.01, "isotope": "2H", "quadrupole_coupling_size_MHz": 0.198, "highest_NQR_line_MHz": 0.149}, "H5": {"Vzz_1e21_V_per_m2": 3.05, "asymmetry": 0.13, "isotope": "2H", "quadrupole_coupling_size_MHz": 0.211, "highest_NQR_line_MHz": 0.165}, "H6": {"Vzz_1e21_V_per_m2": 3.21, "asymmetry": 0.01, "isotope": "2H", "quadrupole_coupling_size_MHz": 0.222, "highest_NQR_line_MHz": 0.167}, "H7": {"Vzz_1e21_V_per_m2": 2.93, "asymmetry": 0.02, "isotope": "2H", "quadrupole_coupling_size_MHz": 0.202, "highest_NQR_line_MHz": 0.153}, "H8": {"Vzz_1e21_V_per_m2": 3.02, "asymmetry": 0.01, "isotope": "2H", "quadrupole_coupling_size_MHz": 0.208, "highest_NQR_line_MHz": 0.157}, "Cd1": {"Vzz_1e21_V_per_m2": -2.97, "asymmetry": 0.21}, "Cd2": {"Vzz_1e21_V_per_m2": 4.93, "asymmetry": 0.4}, "S1": {"Vzz_1e21_V_per_m2": 0.68, "asymmetry": 0.3, "isotope": "33S", "quadrupole_coupling_size_MHz": 1.14, "highest_NQR_line_MHz": 0.578}, "S2": {"Vzz_1e21_V_per_m2": -0.75, "asymmetry": 0.95, "isotope": "33S", "quadrupole_coupling_size_MHz": 1.26, "highest_NQR_line_MHz": 0.716}, "O1": {"Vzz_1e21_V_per_m2": 13.1, "asymmetry": 0.31, "isotope": "17O", "quadrupole_coupling_size_MHz": 8.12, "highest_NQR_line_MHz": 2.39}, "O2": {"Vzz_1e21_V_per_m2": 13.5, "asymmetry": 0.1, "isotope": "17O", "quadrupole_coupling_size_MHz": 8.33, "highest_NQR_line_MHz": 2.49}, "O3": {"Vzz_1e21_V_per_m2": 9.86, "asymmetry": 0.26, "isotope": "17O", "quadrupole_coupling_size_MHz": 6.1, "highest_NQR_line_MHz": 1.81}, "O4": {"Vzz_1e21_V_per_m2": 10.8, "asymmetry": 0.12, "isotope": "17O", "quadrupole_coupling_size_MHz": 6.71, "highest_NQR_line_MHz": 2.01}, "O5": {"Vzz_1e21_V_per_m2": 13.3, "asymmetry": 0.15, "isotope": "17O", "quadrupole_coupling_size_MHz": 8.23, "highest_NQR_line_MHz": 2.46}, "O6": {"Vzz_1e21_V_per_m2": 13.6, "asymmetry": 0.15, "isotope": "17O", "quadrupole_coupling_size_MHz": 8.4, "highest_NQR_line_MHz": 2.51}, "O7": {"Vzz_1e21_V_per_m2": -12.2, "asymmetry": 0.88, "isotope": "17O", "quadrupole_coupling_size_MHz": 7.53, "highest_NQR_line_MHz": 2.03}, "O8": {"Vzz_1e21_V_per_m2": 13.9, "asymmetry": 0.07, "isotope": "17O", "quadrupole_coupling_size_MHz": 8.62, "highest_NQR_line_MHz": 2.58}, "O9": {"Vzz_1e21_V_per_m2": 13.6, "asymmetry": 0.22, "isotope": "17O", "quadrupole_coupling_size_MHz": 8.45, "highest_NQR_line_MHz": 2.51}, "O10": {"Vzz_1e21_V_per_m2": 13.3, "asymmetry": 0.15, "isotope": "17O", "quadrupole_coupling_size_MHz": 8.21, "highest_NQR_line_MHz": 2.45}}}, "ground_state": {"method": "r²SCAN+rVV10", "program": "dft", "energy_above_hull_meV_per_atom": 1, "magnetic_order": "none"}, "notes_on_the_results": {"notes": ["By Löwdin's projections, N's p orbital along the axis of Vzz holds 1.39 electrons, and the two across it 1.41 each on average. These counts move charge from anions to cations, so they compare only between sites with like neighbours, and to about 0.03 electron. In our tests an imbalance of under 0.2 electron followed the gradient poorly.", "Where the asymmetry is near 1, Vzz's sign and axis say little."]}, "run_times": {"this_property": ["r²SCAN+rVV10 single point with electric field gradients (76 atoms, 48 k-points): 26 s on 16 vCPUs (AMD EPYC).", "r²SCAN+rVV10 single point (76 atoms, 48 k-points): 93 s on 16 vCPUs (Intel Xeon).", "Together these used 32 vCPU-minutes."]}}